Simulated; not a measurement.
{"formula": "TlThCl5", "space_group": "Immm", "property": "orbital make-up of the electronic states", "method": {"name": "r²SCAN+rVV10, with Löwdin's projections of the states", "program": "our DFT code", "known_error": "In our tests on 61 crystals, our DFT code and VASP agreed within 0.05 eV on a centre and 1 point on a share nine times in ten, but another choice of orbitals often changes a share by 10 to 60% of itself, and typically moves a centre by 0.1 eV, or by 0.3 for an early metal's d and 0.7 for a metal's p."}, "notes": ["Our DFT code projects the states on free atoms' orbitals, made orthogonal by Löwdin's method, and our own script averages over energy, so counts and shares are approximate.", "A shell's centre is the mean energy of the middle 80% of its filled states, over all its element's atoms, and its marks are the means around their 10% and 90% points. Its count includes its share of the bonds, so a formally empty shell has one too.", "Energies are from the valence-band top, and states are counted down to −12 eV, or −17 for Tl 6s, Tl 6p, Th 6d and Cl 3p. A shell may have gaps between its marks, so its centre is a mean and needn't be a level. Weight in a distant band can pull a mark far out, and the centre too.", "The shares of the highest filled and the lowest empty state are means over any states that are degenerate with them. Those within 0.3 eV can differ, since a flatter band nearby can outweigh that state.", "In reality the 5f states of Th are much changed by spin–orbit coupling and by correlation, which are left out, so their figures are only a rough guide.", "The rest of the states lies in shells that aren't named, such as most elements' outer s, or in no orbital, as between the atoms. Most metals' empty p shells aren't projected on, so their neighbours' counts and shares take in part of that weight.", "The d shell of Th is wide enough to take in part of the neighbours' states, so its weight in the filled states can be too high.", "The f shell of Th is empty in the free atom, so its count is mixed in from other states, and its weight in the filled states depends much on the projection.", "r²SCAN puts the empty f levels of Th too low, so their share of the lowest empty states can be too high.", "These states are calculated without spin–orbit coupling, which would split Th 5f, Th 6d and Tl 6p.", "The remaining notes are on the crystal's structure and ground state.", "Without spin–orbit coupling, the gap in r²SCAN+rVV10 of a halide of Tl or Pb is typically about 10% too narrow.", "With spin–orbit coupling a gap in r²SCAN+rVV10 is usually too narrow, so it needn't be nearer the real one than the gap without."], "values": {"filled_shells": {"Tl 6s": {"electrons_per_atom": 2.0, "centre_eV": -2.71, "lower_mark_eV": -4.0, "upper_mark_eV": -0.3}, "Tl 6p": {"electrons_per_atom": 0.6, "centre_eV": null, "lower_mark_eV": null, "upper_mark_eV": -1.3}, "Th 6d": {"electrons_per_atom": 2.0, "centre_eV": null, "lower_mark_eV": null, "upper_mark_eV": -1.5}, "Th 5f": {"electrons_per_atom": 0.6, "centre_eV": -1.37, "lower_mark_eV": -2.5, "upper_mark_eV": -0.7}, "Cl 3p": {"electrons_per_atom": 5.4, "centre_eV": -1.64, "lower_mark_eV": -3.0, "upper_mark_eV": -0.8}}, "shares_within_0.3_eV_of_the_valence_band_top_percent": {"Cl 3p": 60, "Tl 6s": 32, "Th 5f": 3, "Th 6d": 2, "the rest": 2}, "shares_within_0.3_eV_of_the_conduction_band_bottom_percent": {"Th 5f": 81, "Th 6d": 11, "Tl 6p": 3, "Cl 3p": 2, "the rest": 3}, "shares_of_the_highest_filled_state_percent": {"Cl 3p": 59, "Tl 6s": 33, "Th 5f": 6, "the rest": 2}, "shares_of_the_lowest_empty_state_percent": {"Th 6d": 77, "Tl 6p": 16, "Cl 3p": 3, "the rest": 4}}, "structure": {"cell": {"a": 5.532, "b": 8.813, "c": 11.481}, "sites": [["Tl", "2a", 0, 0, 0], ["Th", "2c", 0.5, 0.5, 0], ["Cl", "2d", 0.5, 0, 0.5], ["Cl", "4h", 0, 0.3018, 0.5], ["Cl", "4i", 0, 0, 0.2708]], "relaxed_in": "r²SCAN+rVV10", "starting_structure": "a calculated one from the Alexandria database"}, "ground_state": {"method": "r²SCAN+rVV10", "program": "our DFT code", "energy_above_hull_meV_per_atom": 151, "magnetic_order": "none"}, "notes_on_the_results": {"notes": ["Part of Tl 6p lies far down, among the s bands, which pull its lower mark down to −13.6 eV, and can pull its centre too, which comes out at −4.11 eV, so neither is given as a value.", "Part of Th 6d lies far down, among the s bands, which pull its lower mark down to −13.9 eV, and can pull its centre too, which comes out at −4.17 eV, so neither is given as a value."]}, "run_times": {"this_property": ["Our DFT code, r²SCAN+rVV10 single point with density of states (7 atoms, 6×6×6 k-mesh, 12×12×12 k-mesh for the density of states): 29 s on 16 vCPUs (Intel Xeon)."]}}